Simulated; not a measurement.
{"formula": "Co6Sn4B", "space_group": "P6_3/mmc", "property": "surface energy and work function", "of": {"face": "(1 0 -1 2)", "termination": "half a plane of Co2Sn4, with 2 Co at 0.57 Å beneath it as cut"}, "method": {"name": "r²SCAN on a slab", "program": "dft"}, "notes": ["The cut leaves half of one plane on each side, and a face that ends in a whole plane can have very different values.", "The cut breaks 28.4 Co–Sn (2.59 to 2.68 Å), 9.5 Co–Co (2.61 Å) and 2.4 Sn–Sn (3.04 Å) bonds per nm², for the two new faces together.", "The slab is bare and stoichiometric. A learned potential (PET-OMat) chose its cut and starting positions, from which r²SCAN relaxed it.", "The values leave out spin–orbit coupling.", "The remaining notes are on the crystal's structure and ground state.", "r²SCAN puts the magnetic metals Cr, Fe and Co too low in energy beside many of their compounds, so one that has been made can seem unstable, most of all where that element is among its competing phases. r²SCAN puts grey tin, the reference for Sn, about 0.1 eV per atom too far below white tin, the metal (against the real difference in Mehl et al., arXiv:2010.07168). So a metal's formation energy can be about 0.1 eV too high for each Sn atom, as our fit to measured intermetallics also finds, with a wide scatter. That changes its energy above the hull only where elemental Sn is a competing phase."], "caution": "Some of these results are doubtful; see the notes after them.", "structure": {"cell": {"a": 5.27, "c": 13.141}, "sites": [["Co", "12k", 0.1683, 0.3366, 0.0897], ["Sn", "2b", 0, 0, 0.25], ["Sn", "2c", "1/3", "2/3", 0.25], ["Sn", "4f", "1/3", "2/3", 0.579], ["B", "2a", 0, 0, 0]], "relaxed_in": "r²SCAN", "starting_structure": "a guess, made by putting other elements into another crystal's structure, and relaxing or resizing it with learned potentials", "slab": {"atoms": 88, "thickness_A": 15.0, "surface_cell": {"a": 5.28, "b": 16.0, "gamma": 90.0}}}, "values": {"surface_energy_J_per_m2": null, "work_function_eV": null}, "ground_state": {"method": "r²SCAN", "program": "dft", "energy_above_hull_meV_per_atom": 71, "magnetic_order": "antiferromagnetic"}, "notes_on_the_results": {"notes": ["The slab, or the cell that it's set against, may not have kept the crystal's state of spins and orbitals. So its figures are unreliable, and none is given as a value.", "The remaining notes are on the crystal's structure and ground state.", "DFT often gives a metal weak moments that the real one lacks, so this one's may not be real."], "on_the_method": {"known_error": "None applies, since it gives no value."}}, "run_times": {"this_property": ["The learned potential PET-OMat, first guess at the structure, which DFT may not use (44 atoms): 10 s on 4 vCPUs (Intel Xeon).", "The learned potential PET-OMat, screening and relaxations of candidate slabs, 3 runs (at most 96 atoms): from 54 s (1 face) to 94 s (4 faces) on 16 vCPUs, summing to 3.9 min.", "r²SCAN relaxation in a fixed cell, 5 runs (spin-polarised, cell with vacuum): from 3.2 min (44 atoms, 28 k-points, 5 steps) to 16 min (88 atoms, 21 k-points, 6 steps) on 16 vCPUs (Intel Xeon), summing to 49 min.", "r²SCAN single point, 8 runs (spin-polarised): from 4.1 min (44 atoms, 66 k-points, cell with vacuum) to 19 min (88 atoms, 44 k-points, cell with vacuum) on 16 vCPUs, summing to 60 min.", "Together these used 30 vCPU-hours.", "These runs were for 5 cuts of its faces together."]}}